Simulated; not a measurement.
{"material": "amorphous Zr₅₄Y₃₂Hf₁₄ oxide", "family": "amorphous high-κ oxides", "design": {"base": "Zr", "second": "Hf", "second_percent": 14, "third": "Y", "third_percent": 32, "fourth": null, "fourth_percent": 0, "nitrogen": 0}, "nominal_atomic_percent": {"Hf": 4.93, "O": 64.79, "Y": 11.27, "Zr": 19.01}, "method": "The learned potential PET-MAD-S 1.6 cooled 6 melts of about 100 atoms (starting temperature 3500 to 4200 K) at 83 to 280 K/ps, with its pressure corrected to DFT's, to 45% of their starting temperature, and then to 300 K in a few ps. r²SCAN+rVV10 then relaxed each glass's atoms and volume at 0 K. Springs kept the hot anions from pairing. So fast a quench leaves more disorder than a real glass has, and the composition may really crystallise or unmix. VASP then calculated the cells in r²SCAN+rVV10 at one k-point, without spin. A cell counts as relaxed if no force is over 0.15 eV/Å. A learned potential proposes how the ions follow a strain or a field, and directions in which it slides are pinned. That can leave one cell's modulus a fifth too high. The moduli are Voigt's averages, an upper bound. Neighbours are counted within 1.32 times the cation's usual distance to its three nearest anions, and their means are over the cations. The mean bond length averages each kind of bond's median. The formation energy is from the elements' crystals and molecules, whose runs had their own cutoff and k-meshes, with no correction. The electrons' responses are plain r²SCAN's. The spectrum is of independent electrons on a finer mesh, with the empty bands raised by HSE06's shift. Tauc's line is fitted where α is 30,000 to 200,000 per cm, and no gap is given where it ends well below the cells' lowest transitions. The index is at 633 nm, from ε∞ in a finite field, with that spectrum's dispersion.", "check_against_measurements": {"summary": "Against measurements on dense films and bulk glasses of oxides and oxynitrides, this method's mean error, and its root-mean-square error in a change, were: density 1% low and 5% (45 cases); Young's modulus 18% low and 21% (29 cases); index 1% high and 3% (34 cases); dielectric constant κ 3% low and 37% (76 cases); Tauc gap 13% low and 23% (31 cases, and 1 with no value). Over amorphous materials of all sorts, they were 1% high and 2% for 50 bond lengths, and 1% high and 13% for 53 coordination numbers. No formation energy or thermal conductivity was compared.", "properties": {"density": {"bar": "met", "least_change_taken_as_resolved": "12%"}, "Young's modulus": {"bar": "missed, with an error in a change of 21% (23% among films), against a bar of 11% and 64% for predicting no change", "least_change_taken_as_resolved": "26%"}, "refractive index": {"bar": "missed, with an error in a change of 4.1% among films, against a bar of 3.5% and 19% for predicting no change", "least_change_taken_as_resolved": "7%"}, "dielectric constant κ": {"bar": "missed, with an error in a change of 37% (45% among films), against a bar of 15% and 90% for predicting no change", "least_change_taken_as_resolved": "57%"}, "Tauc gap": {"bar": "missed, with an error in a change of 23%, against a bar of 9% and 39% for predicting no change", "least_change_taken_as_resolved": "26%"}, "mean bond length": {"bar": "missed, with an error in a change of 2.7% among films, against a bar of 2% and 22% for predicting no change", "least_change_taken_as_resolved": "4%"}, "mean coordination number": {"bar": "missed, with an error in a change of 13% (15% among films), against a bar of 10% and 69% for predicting no change", "least_change_taken_as_resolved": "17%"}}}, "known_limit": "In the comparison with measurements, five of nine films with much La or Zr had a calculated κ of 1.6 to 1.8 times the measured one, though two of LaLuO₃ had a third too little. So a rise in κ that comes from adding either may not be real.", "density_g_per_cm3": {"mean": 6.022, "standard_error": 0.081, "cells": 6}, "youngs_modulus_gpa": {"mean": 135.452, "standard_error": 4.621, "cells": 6}, "refractive_index": {"mean": 2.124, "standard_error": 0.021, "cells": 4}, "static_dielectric_constant": {"mean": 23.886, "standard_error": 2.563, "cells": 4}, "tauc_gap_ev": {"mean": 5.081, "standard_error": 0.054, "cells": 4}, "mean_coordination": {"mean": 6.533, "standard_error": 0.083, "cells": 6}, "mean_bond_length_angstrom": {"mean": 2.19, "standard_error": 0.004, "cells": 6}, "formation_energy_ev_per_atom": {"mean": -3.742, "standard_error": 0.007, "cells": 6}, "reuss_lower_bound_on_youngs_modulus_gpa": 119.395, "neighbours": {"Hf": {"O": {"number": 6.233, "median_distance_angstrom": 2.101}}, "O": {"Hf": {"number": 0.479, "median_distance_angstrom": 2.101}, "Y": {"number": 1.215, "median_distance_angstrom": 2.319}, "Zr": {"number": 1.856, "median_distance_angstrom": 2.128}}, "Y": {"O": {"number": 6.971, "median_distance_angstrom": 2.319}}, "Zr": {"O": {"number": 6.351, "median_distance_angstrom": 2.128}}}, "spectrum": {"note": "Near and below the gap it includes the defect states that so fast a quench leaves.", "photon_energy_ev": [4.1, 4.6, 5.1, 5.6, 6.1, 6.6, 7.1, 7.6, 8.1], "epsilon_2": [0.0, 0.0, 0.033, 0.397, 1.363, 2.817, 4.088, 4.916, 5.422]}, "notes_on_the_results": {"remarks": ["2 of the 6 melts showed Bragg peaks at first, and ended amorphous only when cooled again, faster.", "HSE06's highest filled and lowest empty levels at Γ, which may be a defect's, lie 4.74, 4.97, 5.03, 5.08 eV apart in the cells. It puts the six levels on each side of the gap 1.12 eV further apart, on average, than r²SCAN does.", "Tauc's line is fitted to the cells' mean r²SCAN spectrum of independent electrons, raised by that much, where α is 30,000 to 200,000 cm⁻¹. α first reaches 10,000 cm⁻¹ at 5.25 eV and 100,000 cm⁻¹ at 5.90 eV.", "The cells' own indices are 2.172, 2.148, 2.088, 2.088, and those cells' mean density is 6.041 g/cm³."]}, "run_times": ["melt and quench on the learned potential PET-MAD-S 1.6 (with VASP's single points, to correct its pressure), 6 runs (97 to 102 atoms): 4,408 to 6,354 s each on 4 vCPUs (Intel Xeon).", "r²SCAN+rVV10 relaxation in VASP, 6 runs (97 to 102 atoms): 317 to 884 s each on 16 vCPUs (AMD EPYC, Intel Xeon).", "r²SCAN response to a field in VASP, 4 runs (97 to 102 atoms): 1,753 to 2,765 s each on 16 vCPUs (AMD EPYC).", "r²SCAN+rVV10 force constants in VASP, 4 runs (97 to 102 atoms): 648 to 964 s each on 16 vCPUs (AMD EPYC).", "r²SCAN+rVV10 elastic constants in VASP, 6 runs (97 to 102 atoms): 787 to 1,840 s each on 16 vCPUs (AMD EPYC).", "HSE06 levels in VASP, 4 runs (97 to 102 atoms): 309 to 477 s each on 16 vCPUs (AMD EPYC).", "r²SCAN optical spectrum in VASP, 4 runs (97 to 102 atoms): 639 to 1,169 s each on 16 vCPUs (AMD EPYC, Intel Xeon)."]}